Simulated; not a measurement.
{"formula": "Ca3P2S8", "space_group": "P-3m1", "property": "relaxed structure and formation energy", "method": {"name": "r²SCAN", "program": "dft", "known_error": "On compounds other than oxides and halides in our tests, it missed measured formation enthalpies by 0.06 eV per atom and volumes by 1.6% on average. Its competing phases and elements may have used any of our builds. Put on one zero, their energies agreed within 0.13 meV per atom in nine of ten, but about one magnetic run in fifty ended in another state."}, "notes": ["A learned potential took the relaxation's first steps, and DFT finished it. No distortion of lower symmetry was looked for, except any that an order of spins or orbitals brings, so the crystal may be unstable against one.", "The hull is built from a list of measured and predicted phases of these elements, in the same method. Most of those were relaxed by a learned potential and then loosely by DFT, which in a few left the potential's cell as it was.", "A label such as Ca1 counts that element's sites, in the structure's order.", "The formation energy is relative to fcc Ca, black P (measured enthalpies usually start from red P or else from white P, which lies higher) and orthorhombic S₈.", "Our list of phases has no other structure of this formula, so none was compared.", "The gap in r²SCAN is typically 20 to 30% too narrow, by our tests."], "values": {"formation_energy_eV_per_atom": -1.212, "energy_above_hull_meV_per_atom": 125, "cohesive_energy_eV_per_atom": 4.03, "band_gap_eV": 1.75, "gap_is_direct": false, "least_direct_gap_eV": 1.77, "density_g_per_cm3": 2.51, "volume_Å3_per_atom": 22.33, "magnetic_order": "none", "dimensions_of_bonding": 3, "is_polar": false, "nearest_neighbours_Å": {"P–S": 1.99, "Ca–S": 2.72}, "neighbours": {"Ca1": "6 S at 3.07 Å", "Ca2": "10 S (1 at 2.72, 3 at 3.06 and 6 at 3.32 Å)", "P": "4 S (1 at 1.99 and 3 at 2.04 Å)", "S1": "1 P at 1.99 Å and 1 Ca at 2.72 Å", "S2": "1 P at 2.04 Å and 4 Ca (1 at 3.06, 1 at 3.07 and 2 at 3.32 Å)"}, "shortest_distances_of_other_pairs_Å": {"Ca–P": 3.24}, "lowest_mixture_of_other_formulas": [{"formula": "Ca2P2S6", "space_group": "P2_1/c", "share_of_atoms": 0.769, "formation_energy_eV_per_atom": -1.247, "structure_is_from": "the Materials Project"}, {"formula": "CaS", "space_group": "Fm-3m", "share_of_atoms": 0.154, "formation_energy_eV_per_atom": -2.461, "structure_is_from": "the Materials Project"}, {"formula": "S", "share_of_atoms": 0.077}], "energy_above_that_mixture_meV_per_atom": 125}, "structure": {"cell": {"a": 6.496, "c": 7.945}, "sites": [["Ca", "1a", 0, 0, 0], ["Ca", "2d", "1/3", "2/3", 0.3892], ["P", "2d", "1/3", "2/3", 0.7971], ["S", "2d", "1/3", "2/3", 0.0472], ["S", "6i", 0.1672, 0.8328, 0.6949]], "relaxed_in": "r²SCAN", "before_relaxation": {"source": "a guess, made by putting other elements into another crystal's structure, and relaxing or resizing it with learned potentials", "space_group": "P-3m1", "cell": {"a": 6.504, "c": 7.979}, "sites": [["Ca", "1a", 0, 0, 0], ["Ca", "2d", "1/3", "2/3", 0.3875], ["P", "2d", "1/3", "2/3", 0.7963], ["S", "2d", "1/3", "2/3", 0.0457], ["S", "6i", 0.1673, 0.8327, 0.6947]]}}, "notes_on_the_results": {"notes": ["Through its 6 S, Ca1 shares edges with 6 Ca, and corners with 6 Ca (Ca–S–Ca 180°) and 6 P. Through its 10 S, Ca2 shares faces with 3 Ca and 1 P, edges with 3 Ca and 3 P, and corners with 9 Ca and 1 P. Through its 4 S, P shares a face with 1 Ca, edges with 3 Ca, and corners with 4 Ca.", "The relaxed crystal is itself among the listed phases, one built by analogy with a form of Ba₃P₂S₈.", "No moments survive from a start with parallel spins.", "The band gap is indirect, from Γ to A. The least direct gap lies at A."]}, "run_times": {"relaxation_and_ground_state": ["The learned potential PET-MAD, first guess at the structure, which DFT may not use (13 atoms): 16 s on 4 vCPUs (AMD EPYC).", "r²SCAN single point, 2 runs (13 atoms): 8 s (36 k-points, spin-polarised) and 10 s (144 k-points) on 4 vCPUs (AMD EPYC).", "r²SCAN relaxation (13 atoms, 36 k-points, 5 steps): 13 s on 4 vCPUs (AMD EPYC).", "r²SCAN single point with band energies (13 atoms, 36 k-points, bands at 60 k-points): 7 s on 16 vCPUs (AMD EPYC).", "r²SCAN single point with band energies, 3 runs (13 atoms, 36 k-points): from 10 s (bands at 8 k-points) to 12 s (bands at 18 k-points) on 4 vCPUs (AMD EPYC), summing to 33 s.", "Together these used 7.2 vCPU-minutes."]}}